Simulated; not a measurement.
{"formula": "MoTe2", "space_group": "R3m", "property": "point defect", "of": {"defect": "N on Te's site", "site": ["Te", "3a", 0, 0, 0.2494]}, "method": {"name": "HSE06 supercell at one k-point, with the atoms held where r²SCAN+rVV10 left them after a search in PBEsol, and corrected for its size", "program": "VASP 6.6.1, with our DFT code for the band gap and the permittivities, and pydefect 0.10.1 for the correction", "known_error": "Only two deep acceptors' levels were checked, which were 0.06 and 0.13 eV deeper than measured."}, "notes": ["Charges from +1 to −1 were calculated, in a supercell of 48 atoms whose images lie 10.8 Å apart. There, at one mean-value k-point, away from Γ, VASP relaxed seven defect structures with PBEsol, and then, with r²SCAN+rVV10, the best at each charge that the defect held. A relaxation stops, often at its first step in the second functional, once it is predicted to gain under 4 meV more in the first or 8 meV in the second, and that gain is counted. One that runs out of steps may have up to 50 meV left. The size correction (after Kumagai and Oba) uses a static permittivity of 9 to 20 by axis. Of two sites it is on the one that is lowest at a charge of −1, by 0.02 eV in PBEsol. Its other charges were started only there, and on another site its levels may differ.", "Only the nearest neighbours are listed, so longer bonds may be left out.", "The remaining notes are on the crystal's structure and ground state.", "Without spin–orbit coupling, a narrow gap in r²SCAN+rVV10 of a compound of Sb, Te, Hg or Tl can be too wide as well as too narrow."], "caution": "Some of these results are doubtful; see the notes after them.", "values": {"host_band_gap_eV": 1.25, "stable_charges": [0, -1], "transition_levels": [{"charges": "0/-1", "above_valence_band_eV": null, "below_conduction_band_eV": null}]}, "structure": {"cell": {"a": 3.546, "c": 21.336}, "sites": [["Mo", "3a", 0, 0, 0], ["Te", "3a", 0, 0, 0.2494], ["Te", "3a", 0, 0, 0.4174]], "relaxed_in": "r²SCAN+rVV10", "starting_structure": "a calculated one from the Alexandria database"}, "ground_state": {"method": "r²SCAN+rVV10", "program": "our DFT code", "energy_above_hull_meV_per_atom": 0, "magnetic_order": "none"}, "notes_on_the_results": {"notes": ["VASP then ran HSE06 on two of the defect's structures and on the perfect cell, with the atoms held. Those are the states that were stable in r²SCAN or might become so, and the hybrid hasn't tested any other charge. The valence-band top is the perfect cell's highest level, moved by r²SCAN's step from its k-point to the true top, and the gap of 1.2 eV is HSE06's by our DFT code. These values leave out spin–orbit coupling, which narrows the ground state's gap by 0.02 eV.", "A carrier that is widely spread in r²SCAN isn't shown to be localised in the hybrid. In so small a cell its exchange with itself and the size correction then make its level too deep, so that isn't settled. In our tests such acceptors came out 0.15 to 0.35 eV deeper than measured.", "As the Fermi level rises through the gap, the defect's charge goes from 0 to −1. (0/−1) isn't settled, and came out 0.45 eV above the valence-band top and 0.79 eV below the conduction-band bottom. No positive state was found to be stable in the gap.", "Counting from the valence-band top, the study from r²SCAN+rVV10's energies, in the same gap, has (0/−1) at 0.28 eV.", "At a charge of −1, it has 3 Mo at 1.98 to 2.01 Å, where Te had 3 Mo at 2.72 Å, and lies 1.0 Å off the site. At a charge of 0, with one unpaired electron and 63% of the atoms' spin on six Mo and one N, it has 3 Mo at 1.98 to 2.01 Å, where Te had 3 Mo at 2.72 Å, and lies 1.0 Å off the site."]}, "run_times": {"this_property": ["Our DFT code, r²SCAN single point, 2 runs (3 atoms): 6 s (196 k-points) and 7 s (578 k-points) on 4 vCPUs (AMD EPYC).", "Our DFT code, r²SCAN single point with band energies, 3 runs (3 atoms): from 7 s (196 k-points, bands at 95 k-points) to 7 s (256 k-points, bands at 4 k-points) on 4 vCPUs (AMD EPYC), summing to 21 s.", "Our DFT code, HSE06 single point with band energies (3 atoms, 256 k-points, bands at 4 k-points): 49 s on 16 vCPUs (AMD EPYC).", "Our DFT code, r²SCAN DFPT Γ-point phonons, permittivity and Born charges with their ground state (3 atoms, 338 k-points, further k-points of its own for the field's response): 42 s on 4 vCPUs (AMD EPYC).", "pydefect, finite-size charge corrections, 7 runs: 2 to 3 s each on 4 vCPUs, summing to 17 s.", "Its runs, timed or not, include those on the perfect crystal, and the semilocal search for the defect's structures."]}}